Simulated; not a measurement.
{"formula": "Rb2LiIrF6", "space_group": "Fm-3m", "property": "relaxed structure and formation energy", "method": {"name": "r²SCAN", "program": "our DFT code", "known_error": "On oxides and halides in our tests, it missed measured formation enthalpies by 0.07 eV per atom and volumes by 1% on average. Its competing phases and elements may have used any of our builds. Put on one zero, their energies agreed within 0.13 meV per atom in nine of ten, but about one magnetic run in fifty ended in another state."}, "notes": ["A learned potential took the relaxation's first steps, and DFT finished it. No distortion of lower symmetry was looked for, except any that an order of spins or orbitals brings, so the crystal may be unstable against one.", "The values with spin–orbit coupling rest on a further run, with no atom moved. All the others leave it out. In our tests on six compounds, our DFT code and VASP differed by 0.01 eV per atom on average in the coupling's effect on the formation energy.", "The hull is built from a list of measured and predicted phases of these elements, in the same method. Most of those were relaxed by a learned potential and then loosely by DFT, which in a few left the potential's cell as it was.", "In our tests the cohesive energies of 22 transition metals missed by 0.4 eV per atom on average, and a compound carries its elements' errors in proportion.", "The formation energy is relative to bcc Rb, bcc Li, fcc Ir and F₂ molecules.", "Our list of phases has no other structure of this formula, so none was compared.", "The relaxed crystal is itself among the listed phases, one from the Materials Project.", "In our tests on compounds of Rh, Ir, Pd, Pt or Au with oxygen or a halogen, the gap in r²SCAN was typically 30 to 50% narrower than HSE06's, which may itself be too wide.", "With spin–orbit coupling a gap in r²SCAN is usually too narrow, so it needn't be nearer the real one than the gap without."], "structure": {"cell": {"a": 8.245}, "sites": [["Rb", "8c", 0.25, 0.25, 0.25], ["Li", "4a", 0, 0, 0], ["Ir", "4b", 0.5, 0.5, 0.5], ["F", "24e", 0.2544, 0, 0]], "relaxed_in": "r²SCAN", "before_relaxation": {"source": "a calculated one from the Materials Project", "space_group": "Fm-3m", "cell": {"a": 8.42}, "sites": [["Rb", "8c", 0.25, 0.25, 0.25], ["Li", "4a", 0, 0, 0], ["Ir", "4b", 0.5, 0.5, 0.5], ["F", "24e", 0.2564, 0, 0]]}}, "values": {"formation_energy_eV_per_atom": -2.557, "energy_above_hull_meV_per_atom": 8, "cohesive_energy_eV_per_atom": 4.1, "band_gap_eV": 2.86, "gap_is_direct": true, "least_direct_gap_eV": 2.86, "density_g_per_cm3": 5.74, "volume_Å3_per_atom": 14.01, "magnetic_order": "none", "formation_energy_with_spin_orbit_eV_per_atom": -2.568, "band_gap_with_spin_orbit_eV": 2.59, "least_direct_gap_with_spin_orbit_eV": 2.59, "dimensions_of_bonding": 3, "is_polar": false, "nearest_neighbours_Å": {"Ir–F": 2.03, "Li–F": 2.1, "Rb–F": 2.92}, "neighbours": {"Rb": "12 F at 2.92 Å [RbF₁₂ cuboctahedron]", "Li": "6 F at 2.10 Å [LiF₆ octahedron]", "Ir": "6 F at 2.03 Å [IrF₆ octahedron]", "F": "1 Ir at 2.03 Å, 1 Li at 2.10 Å and 4 Rb at 2.92 Å"}, "shortest_distances_of_other_pairs_Å": {"Rb–Li": 3.57, "Rb–Ir": 3.57}, "lowest_mixture_of_other_formulas": [{"formula": "Rb2IrF6", "space_group": "P-3m1", "share_of_atoms": 0.675, "formation_energy_eV_per_atom": -2.434, "structure_is_from": "the Materials Project"}, {"formula": "LiF", "space_group": "Fm-3m", "share_of_atoms": 0.2, "formation_energy_eV_per_atom": -3.171, "structure_is_from": "the Materials Project"}, {"formula": "RbF", "space_group": "Fm-3m", "share_of_atoms": 0.1, "formation_energy_eV_per_atom": -2.87, "structure_is_from": "the Materials Project"}, {"formula": "Ir", "share_of_atoms": 0.025}], "energy_above_that_mixture_meV_per_atom": 8}, "notes_on_the_results": {"notes": ["Through its 6 F, Li shares corners with 6 Ir. Through its 6 F, Ir shares corners with 6 Li. That count leaves out Rb.", "No moments survive from a start with parallel spins.", "The band gap is direct, at X. The valence bands are as high at W, to within 0.01 eV."]}, "run_times": {"relaxation_and_ground_state": ["The learned potential PET-MAD, first guess at the structure, which DFT may not use (10 atoms): 13 s on 4 vCPUs (AMD EPYC).", "Our DFT code, r²SCAN single point, 3 runs (10 atoms): from 5 s (4×4×4 k-mesh) to 7 s (7×7×7 k-mesh) on 4 vCPUs (Intel Xeon), summing to 19 s.", "Our DFT code, r²SCAN relaxation (10 atoms, 4×4×4 k-mesh, 5 steps): 9 s on 4 vCPUs (Intel Xeon).", "Our DFT code, r²SCAN single point with band energies, 3 runs (10 atoms, 4×4×4 k-mesh): from 6 s (bands at 20 k-points) to 8 s (bands at 34 k-points) on 4 vCPUs (Intel Xeon), summing to 20 s.", "Our DFT code, r²SCAN+SOC single point with band energies (10 atoms, 4×4×4 k-mesh, bands at 9 k-points): 10 s on 4 vCPUs (Intel Xeon).", "Our DFT code, r²SCAN+SOC single point with band energies (10 atoms, 4×4×4 k-mesh, with a search for the band edges over many further k-points): 6 s on 16 vCPUs (Intel Xeon).", "Together these used 6.3 vCPU-minutes."]}}